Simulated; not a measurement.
{"formula": "Ba2Au2Ge", "space_group": "C2/m", "property": "Bader charges", "method": {"name": "r²SCAN, with Bader's analysis of the density", "program": "our DFT code", "known_error": "In our tests on over 100 crystals, our DFT code's and VASP's mean charges of an element differed by 0.01 e in the median, and by about 0.3 e at most, in perchlorates, where our DFT code's match a calculation with all the electrons."}, "notes": ["Sites are numbered by element in the order of the structure's list, and are given only where an element's atoms differ by 0.05 e or more.", "A Bader charge is not an oxidation state: in a salt it's usually smaller, and in an alloy it also counts how the atoms share the space.", "Our own script averages the atoms' charges, and gives any maximum of the density on a bond between two like atoms of a non-metal or metalloid to those atoms.", "Electrons between the atoms, as in an electride, count as an atom's unless the density has a maximum there.", "The values leave out spin–orbit coupling."], "structure": {"cell": {"a": 12.234, "b": 4.536, "c": 12.269, "beta": 115.02}, "sites": [["Ba", "4i", 0.0941, 0, 0.3978], ["Ba", "4i", 0.2998, 0, 0.8659], ["Au", "4i", 0.0335, 0, 0.903], ["Au", "4i", 0.3722, 0, 0.3729], ["Ge", "4i", 0.4375, 0, 0.1793]], "relaxed_in": "r²SCAN", "starting_structure": "a calculated one from the Alexandria database"}, "values": {"mean_charges_e": {"Ba": 1.3, "Au": -1.0, "Ge": -0.59}, "charges_of_unlike_sites_e": {"Ba1": 1.26, "Ba2": 1.33, "Au1": -0.89, "Au2": -1.11}, "mean_basin_volumes_Å3": {"Ba": 28.9, "Au": 34.2, "Ge": 28.1}}, "ground_state": {"method": "r²SCAN", "program": "our DFT code", "energy_above_hull_meV_per_atom": 46, "magnetic_order": "none"}, "run_times": {"this_property": ["Our DFT code, r²SCAN single point with Bader charges (10 atoms, 384 k-points): 22 s on 16 vCPUs (AMD EPYC)."]}}